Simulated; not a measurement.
{"formula": "C7H3OClF2", "space_group": "P-1", "property": "effective masses", "method": {"name": "r²SCAN+rVV10 without spin–orbit coupling or phonons, as the bare bands' conductivity masses, averaged over each edge's carriers at 300 K", "program": "The DFT code and BoltzTraP2 26.3.1"}, "notes": ["A carrier's mass is the harmonic mean over directions.", "The distance to the next band is the least at one k-point, among the states within 0.1 eV of the edge.", "Values are capped at 50 mₑ. A heavier mass is only rough, and the interpolation's noise can make it far too light.", "Coordinates of k are in the reciprocal axes of the conventional cell.", "The remaining notes are on the crystal's structure and ground state.", "In a crystal of molecules, the gap in r²SCAN+rVV10 was typically 35 to 45% narrower than by G₀W₀ in our tests."], "values": {"electron_mass_mₑ": 6.9, "electron_masses_by_direction_mₑ": {"at 5° from the normal to the ab plane": 3.0, "at 17° from the normal to the ac plane": 15, "at 4° from a": 26}, "electron_density_of_states_mass_mₑ": 11, "effective_density_of_conduction_states_at_300_K_per_cm3": 9.6e+20, "conduction_bottom_at": "near k = (0.06, 0.2, 0.38)", "distance_to_the_next_conduction_band_eV": 0.17, "hole_mass_mₑ": 3.6, "hole_masses_by_direction_mₑ": {"at 19° from the normal to the ac plane": 1.9, "at 14° from a": 3.2, "normal to the ab plane": "over 50"}, "hole_density_of_states_mass_mₑ": 5.2, "effective_density_of_valence_states_at_300_K_per_cm3": 3e+20, "valence_top_at": "zone-boundary point k = (0, 0.5, −0.5)", "distance_to_the_next_valence_band_eV": 0.46}, "structure": {"cell": {"a": 6.793, "b": 6.989, "c": 7.977, "alpha": 95.18, "beta": 104.26, "gamma": 116.26}, "sites": [["C", "2i", 0.0497, 0.2667, 0.4319], ["C", "2i", 0.1345, 0.2745, 0.6107], ["C", "2i", 0.1567, 0.2381, 0.313], ["C", "2i", 0.3332, 0.2528, 0.6749], ["C", "2i", 0.3546, 0.2166, 0.3755], ["C", "2i", 0.411, 0.2509, 0.8632], ["C", "2i", 0.442, 0.2246, 0.5535], ["H", "2i", 0.0863, 0.2322, 0.174], ["H", "2i", 0.404, 0.7917, 0.3985], ["H", "2i", 0.4387, 0.1934, 0.2827], ["O", "2i", 0.309, 0.241, 0.9671], ["Cl", "2i", 0.3098, 0.7361, 0.0627], ["F", "2i", 0.0202, 0.3017, 0.7156], ["F", "2i", 0.1441, 0.7166, 0.6228]], "relaxed_in": "r²SCAN+rVV10", "starting_structure": "a measured one from the Crystallography Open Database"}, "ground_state": {"method": "r²SCAN+rVV10", "program": "dft", "energy_above_hull_meV_per_atom": 282, "magnetic_order": "none"}, "notes_on_the_results": {"notes": ["Holes, whose edge lies at the zone-boundary point k = (0, 0.5, −0.5): 1.93 mₑ at 19° from the normal to the ac plane, 3.17 at 14° from a and 1000 normal to the ab plane, with a harmonic mean of 3.60. Their density-of-states mass, with all bands and valleys, is 5.23 mₑ. At the edge's own wavevector, the next band lies 0.69 eV lower. Among the states within 0.1 eV of the edge, that vertical distance falls to about 0.46 eV.", "The remaining notes are on the crystal's structure and ground state.", "Its volume ends 5% smaller than in the measured structure from which it began. The calculation leaves out thermal and zero-point expansion."], "on_the_method": {"known_error": "We have no test on crystals of molecules or on bands as narrow as its electrons' and holes', whose masses depend strongly on the functional, and whose real carriers often hop as small polarons."}}, "run_times": {"this_property": ["r²SCAN+rVV10 single point with band energies, 5 runs (28 atoms, 32 k-points): from 6 s (bands at 1 k-point) to 21 s (bands at 320 k-points) on 16 vCPUs (AMD EPYC), summing to 68 s.", "BoltzTraP2, band interpolation and Boltzmann transport (28 atoms, 4 bands, 348 irreducible k-points): 3 s on 4 vCPUs (AMD EPYC).", "Together these used 18 vCPU-minutes."]}}